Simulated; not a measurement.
{"formula": "Gd4Si3S12", "space_group": "R3c", "property": "refractive index and optical absorption", "method": {"name": "r²SCAN by independent particles, moved to HSE06's gap, without excitons, local fields, phonons or spin–orbit coupling", "program": "dft", "known_error": "We have no test on magnets, and in our tests on 54 other crystals with direct gaps over 1.2 eV, it missed the refractive index measured below the gap by 3% on average."}, "notes": ["In a magnet one shift for all transitions is crude, and those within an ion's own shell, which colour many such crystals, are missing. r²SCAN misplaces the f levels of Gd, so the transitions from or to them are unreliable.", "The onsets share the error of HSE06's gap. In our tests on 150 semiconductors to which it gave 1 to 4 eV, HSE06 missed the measured gap by 0.3 eV on average, and was up to about 1 eV too narrow in ionic ones.", "Coordinates of k are in the reciprocal axes of the conventional cell.", "The remaining notes are on the crystal's structure and ground state.", "A real form can lie above another if it is made at high pressure or temperature. DFT can also misrank two forms, as r²SCAN puts rutile above anatase, and hcp Co above bcc.", "The gap in r²SCAN is typically 20 to 30% too narrow, by our tests.", "r²SCAN can choose the wrong magnetic order, or give one to a crystal that really has none."], "caution": "The crystal's structure or ground state is in some doubt; see the notes after the results.", "values": {"refractive_index_at_long_wavelengths": 2.48, "electronic_permittivity": 6.13, "refractive_index_at_589_nm": 2.6, "refractive_index_at_589_nm_by_polarisation": {"across c": 2.6, "along c": 2.61}, "birefringence_at_long_wavelengths": 0.014, "birefringence_at_589_nm": 0.014, "abbe_number": 15, "onset_of_direct_absorption_at_1_per_μm_eV": 3.21, "onset_above_band_gap_eV": 0.14, "onset_of_direct_absorption_at_10_per_μm_eV": 3.78, "direct_absorption_at_589_nm_per_μm": 0, "efficiency_of_an_ideal_solar_cell_0.5_μm_thick_by_direct_absorption_percent": 2.7}, "structure": {"cell": {"a": 19.02, "c": 7.794}, "sites": [["Gd", "6a", 0, 0, 0], ["Gd", "18b", 0.006, 0.234, 0.2152], ["Si", "18b", 0.1474, 0.4676, 0.3296], ["S", "18b", 0.0652, 0.3982, 0.5275], ["S", "18b", 0.0856, 0.203, 0.5107], ["S", "18b", 0.1244, 0.0619, 0.2491], ["S", "18b", 0.151, 0.3802, 0.1685]], "relaxed_in": "r²SCAN", "starting_structure": "a calculated one from the Materials Project"}, "ground_state": {"method": "r²SCAN", "program": "dft", "energy_above_hull_meV_per_atom": 15, "magnetic_order": "antiferromagnetic", "kind_of_order_is_decided_in_this_method": false}, "notes_on_the_results": {"notes": ["Every transition is moved up by 0.77 eV, which makes the least direct gap 3.08 eV, as in HSE06. That is also its band gap.", "The transition across r²SCAN's least direct gap, at a point near k = (0.14, 0.06, 0), is forbidden or nearly so: its Kane energy 2|p|²/m is under 0.01 eV. The first transition at that point whose mean Kane energy is 1 eV or more lies 1.72 eV higher.", "Up to 10 eV, the mean ε₂, smoothed by 0.1 eV, has a peak of 9.7 at 6.7 eV.", "Sunlight (AM1.5G) offers 1.5 mA/cm² above the band gap of 3.08 eV, of which a film 500 nm thick on a mirror, with no reflection at its front, absorbs 1.1. With only the radiative loss of a perfect absorber with that gap, a film's efficiency would be 2.7%.", "The remaining notes are on the crystal's structure and ground state.", "The crystal lies 15 meV per atom above another structure of this formula, a measured one (COD 1535101) in space group P2_1/c.", "The magnetic order is undecided, since the lowest states are too close to rank with confidence."]}, "run_times": {"this_property": ["HSE06 single point with band energies (38 atoms, 7 k-points, bands at 7 k-points, spin-polarised): 5.0 min on 32 vCPUs (Intel Xeon).", "r²SCAN single point with independent-particle optics (38 atoms, 80 k-points, 405 bands, k·p interpolation between the k-points, spin-polarised): 6.3 min on 16 vCPUs (AMD EPYC).", "r²SCAN single point with independent-particle optics (38 atoms, 80 k-points, 1 k-point for the optics, 158 empty bands, spin-polarised): 7.1 min on 16 vCPUs (AMD EPYC).", "Together these used 6.2 vCPU-hours."]}}